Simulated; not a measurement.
{"formula": "IrPdPt", "space_group": "C2/m", "property": "relaxed structure and formation energy", "method": {"name": "r²SCAN", "program": "dft", "known_error": "On alloys and other crystals with few anions or none in our tests, it missed measured formation enthalpies by 0.05 eV per atom and volumes by 1.5% on average. Its competing phases and elements may have used any of our builds. Put on one zero, their energies agreed within 0.13 meV per atom in nine of ten, but about one magnetic run in fifty ended in another state."}, "notes": ["A learned potential took the relaxation's first steps, and DFT finished it. No distortion of lower symmetry was looked for, except any that an order of spins or orbitals brings, so the crystal may be unstable against one.", "The values with spin–orbit coupling rest on a further run, with no atom moved. All the others leave it out.", "The hull is built from a list of measured and predicted phases of these elements, in the same method. Most of those were relaxed by a learned potential and then loosely by DFT, which in a few left the potential's cell as it was.", "In our tests the cohesive energies of 22 transition metals missed by 0.4 eV per atom on average, and a compound carries its elements' errors in proportion.", "The states at the Fermi level are averaged over about 0.1 eV.", "The formation energy is relative to fcc Ir, fcc Pd (ferromagnetic in r²SCAN, unlike the real metal; the moments lower that metal by about 10 meV per Pd atom) and fcc Pt.", "Our list of phases has no other structure of this formula, so none was compared."], "values": {"formation_energy_eV_per_atom": 0.066, "energy_above_hull_meV_per_atom": 93, "cohesive_energy_eV_per_atom": 5.57, "band_gap_eV": 0.0, "states_at_fermi_level_per_eV_per_atom": 1.19, "unenhanced_sommerfeld_coefficient_mJ_per_K2_per_mol_of_atoms": 2.81, "density_g_per_cm3": 18.54, "volume_Å3_per_atom": 14.74, "magnetic_order": "none", "formation_energy_with_spin_orbit_eV_per_atom": 0.057, "band_gap_with_spin_orbit_eV": 0.0, "states_at_fermi_level_with_spin_orbit_per_eV_per_atom": 1.13, "dimensions_of_bonding": 3, "is_polar": false, "nearest_neighbours_Å": {"Ir–Pt": 2.7, "Ir–Pd": 2.71}, "neighbours": {"Ir": "5 Pt (2 at 2.70, 1 at 2.75 and 2 at 2.77 Å), 3 Ir (1 at 2.71 and 2 at 2.72 Å) and 4 Pd (1 at 2.71, 2 at 2.79 and 1 at 2.80 Å) [cuboctahedron]", "Pd": "4 Ir (1 at 2.71, 2 at 2.79 and 1 at 2.80 Å), 3 Pd (2 at 2.73 and 1 at 2.77 Å) and 5 Pt (1 at 2.75 and 4 at 2.77 Å) [cuboctahedron]", "Pt": "5 Ir (2 at 2.70, 1 at 2.75 and 2 at 2.77 Å), 2 Pt at 2.72 and 2.79 Å and 5 Pd (1 at 2.75 and 4 at 2.77 Å) [cuboctahedron]"}, "lowest_mixture_of_other_formulas": [{"formula": "PdPt", "space_group": "R-3m", "share_of_atoms": 0.667, "formation_energy_eV_per_atom": -0.04, "structure_is_from": "the Materials Project"}, {"formula": "Ir", "share_of_atoms": 0.333}], "energy_above_that_mixture_meV_per_atom": 93}, "structure": {"cell": {"a": 8.688, "b": 3.899, "c": 5.512, "beta": 108.63}, "sites": [["Ir", "4i", 0.1644, 0, 0.0721], ["Pd", "4i", 0.1679, 0, 0.5815], ["Pt", "4i", 0.4979, 0, 0.2456]], "relaxed_in": "r²SCAN", "before_relaxation": {"source": "a calculated one from the Alexandria database", "space_group": "C2/m", "cell": {"a": 8.768, "b": 3.927, "c": 5.563, "beta": 108.75}, "sites": [["Ir", "4i", 0.1646, 0, 0.0728], ["Pd", "4i", 0.168, 0, 0.5823], ["Pt", "4i", 0.4977, 0, 0.2453]]}}, "notes_on_the_results": {"notes": ["No lower state came from starting with parallel or opposed spins."]}, "run_times": {"relaxation_and_ground_state": ["The learned potential PET-MAD, first guess at the structure, which DFT may not use (6 atoms): 9 s on 4 vCPUs (AMD EPYC).", "r²SCAN single point, 15 runs (6 atoms): from 5 s (400 k-points, light settings) to 16 s (405 k-points, spin-polarised, light settings) on 4 vCPUs (AMD EPYC), summing to 2.7 min.", "r²SCAN single point, 4 runs (12 atoms, 200 k-points, spin-polarised, light settings): 6 to 12 s each on 16 vCPUs (AMD EPYC), summing to 33 s.", "r²SCAN relaxation, 2 runs (6 atoms): 8 s (450 k-points, 5 steps) and 8 s (972 k-points, 4 steps) on 16 vCPUs (AMD EPYC).", "r²SCAN single point with band energies (6 atoms, 480 k-points, bands at 614 k-points): 7 s on 16 vCPUs (AMD EPYC).", "r²SCAN single point with density of states (6 atoms, 240 k-points, 1,920-point k-mesh for the density of states): 6 s on 16 vCPUs (AMD EPYC).", "r²SCAN+SOC single point with density of states (6 atoms, 240 k-points, 1,920-point k-mesh for the density of states): 17 s on 16 vCPUs (AMD EPYC).", "Together these used 32 vCPU-minutes."]}}